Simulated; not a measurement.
{"reaction": "ScCp2(OiPr) → ScCp2 + OiPr", "what": "Loss of OiPr from bis(cyclopentadienyl)(isopropoxo)scandium as a radical, in the gas", "ligands": {"Cp": "cyclopentadienyl", "OiPr": "isopropoxo"}, "about": "Each species is calculated as one uncharged molecule in vacuum, in its lowest form found, whatever its form in a real solid, liquid or vapour. Molecules are chosen to fill series, and some have never been made.", "series": ["Loss of OiPr from MCp2(OiPr) as a radical, in the gas", "Loss of X from ScCp2X as a radical, in the gas", "Loss of OiPr from Sc(OiPr)Z2 as a radical, in the gas"], "method": {"program": "The DFT code, in Gaussian basis sets, with all electrons and scalar relativity (X2C).", "structures": "Shapes, conformers and spins were searched with the learned potential OrbMol-v2. The lowest few of each spin were then relaxed in PBE0-D3(BJ), which also gave the harmonic vibrations. That used x2c-TZVPPall on C and H, and the energies' basis on other atoms.", "energies": "Single points on those structures, each with a search for lower electronic states, in x2c-TZVPPall (quadruple zeta from K on) with added diffuse functions, and with no counterpoise correction. Open shells are unrestricted, and so is a singlet where that lowers it. Each species has the spin that is lowest in ωB97M-V, which is the main method. ωB97M(2) is a double hybrid. Its second-order term can fail badly for a partly filled d shell, above all in the first row.", "CCSD(T)": "On restricted Hartree–Fock orbitals, in x2c-TZVPPall, plus MP2's change on going to x2c-QZVPPall with added diffuse functions. Hf to Hg instead have cc-pwCVTZ-PP and cc-pwCVQZ-PP, with core potentials. The valence is correlated, with any shells just under it, and the rest is frozen. It isn't extrapolated to a complete basis.", "thermal_terms": "An ideal gas at 1 bar, of rigid rotors with PBE0-D3(BJ)'s unscaled harmonic vibrations. The entropy of modes under about 100 cm⁻¹ is damped by Grimme's formula. Only one conformer counts, so entropies and free energies of floppy molecules are rough. All the methods share these terms, and the spin–orbit shift.", "charges_and_bond_orders": "Intrinsic charges and spin populations come from the DFT code's own form of intrinsic atomic orbitals, and bond orders are Wiberg–Mayer indices in similar orbitals.", "spin_orbit_coupling": "Only degenerate radicals' first-order lowering is counted, from their PBE0 orbitals, or for a free atom from the DFT code's built-in PBE atom."}, "check_against_measurements": "This reaction counts as unchecked, as the check had too few cases like it. On 30 measured transition metals' bond enthalpies (nearly all to F, Cl or methyl, and none of them to Zr or Hf), ωB97M-V is off by a mean of 18 kJ/mol (4.8%), and passes the marks that were set beforehand.", "check_of_the_search": "Of 139 random reactions that were searched again, with 2.5 times the effort and other random starts, 0 of 263 species and 2 of 32 saddles came out over 4 kJ/mol lower. The largest fall in a barrier was 41 kJ/mol (13%). The reaction enthalpies moved by a mean of 0.1 kJ/mol (0.04%). That leaves out 1 whose repeat hadn't ended.", "doubts": ["Some of these results are doubtful; see the notes after them."], "products_less_reactants": {"enthalpy_at_298_K_kJ_per_mol": {"ωB97M-V": 439.2, "PBE0-D3(BJ)": 425.2, "r²SCAN-D4": 433.6, "ωB97M(2)": 460.3, "CCSD(T)": 468.0}, "agreement": "The 5 values agree on its sign. They span 43 kJ/mol, or 10% of ωB97M-V's.", "its_parts_kJ_per_mol": {"ωB97M-V electronic energy": 453.1, "spin–orbit shift": -0.6, "PBE0-D3(BJ) zero-point energy": -15.4, "heating to 298 K": 2.2}, "PBE0-D3(BJ)_entropy_at_298_K_J_per_mol_K": 197, "ωB97M-V_Gibbs_energy_at_1_bar_kJ_per_mol": {"298 K": 381, "500 K": 340, "700 K": 299}, "D3(BJ)_dispersion's_part_of_PBE0's_value_kJ_per_mol": 20.5}, "the_broken_bond_in_PBE0-D3(BJ)": {"ligand": "OiPr", "distances_Å": {"Sc–O": 1.888}, "bond_order": 0.91, "relaxed_force_constant_N_per_m": 267, "ligand's_intrinsic_charge_e": -0.43, "ligand's_Bader_charge_e": -0.68, "electronic_energy_to_part_the_unrelaxed_fragments_kJ_per_mol": 466, "their_relaxation_afterwards_kJ_per_mol": {"the rest": -22, "the ligand": -5}}, "ceilings_on_the_rate": {"method": "A rough ceiling, as no path was searched: the equilibrium constant, times the rate at which the two products would rejoin if every collision of hard spheres 5 Å across did so, and at most kT/h. A barrier to rejoining, a change of spin or the need to line up makes the real rate lower, perhaps by powers of ten. It's the forward rate alone, in the high-pressure limit, so a small molecule at a reactor's pressure can be far slower, and a surface far faster. The rates aren't checked against measurements, and an error of 10 kJ/mol changes one 8-fold at 300 °C. The methods share their entropies, whose error can be tenfold too, and isn't in the spread.", "200 °C": {"log10_of_the_rate_per_s": {"ωB97M-V": -28.3, "PBE0-D3(BJ)": -26.8, "r²SCAN-D4": -27.7, "ωB97M(2)": -30.7, "CCSD(T)": -31.5}, "spread_across_methods_in_powers_of_ten": 4.7, "in_ωB97M-V": {"set_by": "the products' parting", "ΔH_kJ_per_mol": 438, "log10_of_the_prefactor_of_exp(−ΔH/RT)_per_s": 20.0}}, "300 °C": {"log10_of_the_rate_per_s": {"ωB97M-V": -19.9, "PBE0-D3(BJ)": -18.6, "r²SCAN-D4": -19.4, "ωB97M(2)": -21.8, "CCSD(T)": -22.5}, "spread_across_methods_in_powers_of_ten": 3.9, "in_ωB97M-V": {"set_by": "the products' parting", "ΔH_kJ_per_mol": 437, "log10_of_the_prefactor_of_exp(−ΔH/RT)_per_s": 20.0}}, "400 °C": {"log10_of_the_rate_per_s": {"ωB97M-V": -13.9, "PBE0-D3(BJ)": -12.9, "r²SCAN-D4": -13.5, "ωB97M(2)": -15.6, "CCSD(T)": -16.2}, "spread_across_methods_in_powers_of_ten": 3.3, "in_ωB97M-V": {"set_by": "the products' parting", "ΔH_kJ_per_mol": 436, "log10_of_the_prefactor_of_exp(−ΔH/RT)_per_s": 19.9}}}, "species": [{"species": "ScCp2(OiPr)", "name": "bis(cyclopentadienyl)(isopropoxo)scandium", "formula": "C13H17OSc", "spin": "singlet", "starts_relaxed": {"by the learned potential": 32, "by DFT, until clearly higher": 2}, "in_PBE0-D3(BJ)": {"bonds_to_the_centre": [{"ligand": "Cp", "count": 1, "binds": "by 5 of its 5 possible donor atoms", "distances_Å": {"Sc–C": [2.476, 2.482, 2.487, 2.492, 2.501]}, "sum_of_those_bonds'_orders": 0.96, "ligand's_intrinsic_charge_e": -0.46}, {"ligand": "Cp", "count": 1, "binds": "by 5 of its 5 possible donor atoms", "distances_Å": {"Sc–C": [2.472, 2.474, 2.474, 2.477, 2.489]}, "sum_of_those_bonds'_orders": 0.99, "ligand's_intrinsic_charge_e": -0.45}, {"ligand": "OiPr", "count": 1, "distances_Å": {"Sc–O": 1.888}, "bond_order": 0.91, "relaxed_force_constant_N_per_m": 267, "ligand's_intrinsic_charge_e": -0.43}], "angles_degrees": {"Cp–Sc–Cp": [134], "Cp–Sc–O": [112, 113]}, "centre's_charge_e": {"intrinsic": 1.34, "Bader": 1.9}, "dipole_moment_D": 0.62, "highest_filled_level_eV": -6.13, "orbital_gap_eV": 4.86, "zero_point_energy_kJ_per_mol": 698.4, "entropy_at_298_K_J_per_mol_K": 525, "strongest_harmonic_infrared_bands_[cm⁻¹,km/mol]": [[583, 86], [802, 364], [1043, 196], [1210, 357], [3124, 121]], "atoms_Å": "Sc 0.000 0.000 0.000; C 1.881 -0.092 1.633; C 1.498 -1.427 1.360; C 1.809 -1.706 0.017; C 2.359 -0.540 -0.551; C 2.418 0.453 0.453; H 1.781 0.416 2.580; H 1.052 -2.117 2.062; H 1.596 -2.625 -0.504; H 2.696 -0.431 -1.572; H 2.798 1.456 0.331; C -1.283 1.631 1.347; C -0.193 2.345 0.812; C -0.340 2.377 -0.588; C -1.541 1.705 -0.916; C -2.122 1.247 0.278; H -1.456 1.432 2.395; H 0.623 2.771 1.374; H 0.335 2.849 -1.287; H -1.931 1.549 -1.911; H -3.034 0.676 0.359; C -1.865 -2.366 -2.832; C -2.184 -1.771 -1.471; C -2.899 -2.771 -0.578; O -1.017 -1.339 -0.857; H -1.210 -3.233 -2.716; H -1.352 -1.633 -3.456; H -2.774 -2.684 -3.348; H -2.859 -0.911 -1.627; H -2.261 -3.641 -0.408; H -3.835 -3.107 -1.030; H -3.125 -2.321 0.391"}}, {"species": "ScCp2", "name": "bis(cyclopentadienyl)scandium", "formula": "C10H10Sc", "spin": "doublet", "⟨S²⟩_in_ωB97M-V": 0.751, "starts_relaxed": {"by the learned potential": 32, "by DFT, until clearly higher": 2}, "in_PBE0-D3(BJ)": {"bonds_to_the_centre": [{"ligand": "Cp", "count": 2, "binds": "by 5 of its 5 possible donor atoms", "distances_Å": {"Sc–C": [2.399, 2.401, 2.453, 2.457, 2.49]}, "sum_of_those_bonds'_orders": 1.05, "ligand's_intrinsic_charge_e": -0.58}], "angles_degrees": {"Cp–Sc–Cp": [179]}, "centre's_charge_e": {"intrinsic": 1.16, "Bader": 1.52}, "centre's_intrinsic_spin_population": 0.86, "dipole_moment_D": 0.36, "highest_filled_level_eV": -3.63, "orbital_gap_eV": 2.68, "zero_point_energy_kJ_per_mol": 435.0, "entropy_at_298_K_J_per_mol_K": 422, "strongest_harmonic_infrared_bands_[cm⁻¹,km/mol]": [[394, 21], [748, 80], [790, 176], [1004, 65], [1029, 53]], "atoms_Å": "Sc 0.000 0.000 0.000; C -1.691 0.811 1.496; C -2.271 -0.244 0.739; C -1.635 -1.451 1.122; C -0.672 -1.145 2.106; C -0.701 0.245 2.338; H -1.988 1.849 1.474; H -3.087 -0.151 0.038; H -1.858 -2.436 0.740; H -0.018 -1.855 2.593; H -0.088 0.781 3.047; C 0.988 1.532 -1.558; C 2.082 0.999 -0.831; C 2.183 -0.373 -1.136; C 1.160 -0.701 -2.049; C 0.415 0.475 -2.316; H 0.682 2.568 -1.576; H 2.735 1.550 -0.170; H 2.915 -1.058 -0.733; H 0.986 -1.676 -2.480; H -0.405 0.562 -3.012"}}, {"species": "OiPr", "name": "isopropoxyl radical", "formula": "C3H7O", "smiles": "CC(C)[O]", "spin": "doublet", "⟨S²⟩_in_ωB97M-V": 0.754}], "notes_on_the_results": {"doubts": ["ωB97M-V's reaction energy is 29 kJ/mol below CCSD(T)'s 482 (both electronic), so the main value is unsure."]}, "run_times": ["search over shapes, conformers and spins, with the learned potential OrbMol-v2, 3 runs (11 to 32 atoms): 14 to 370 s each on 4 vCPUs (AMD EPYC).", "PBE0-D3(BJ) relaxations and vibrations, in the DFT code (32 atoms): 400 s on 16 vCPUs (AMD EPYC).", "single points in four functionals, with PBE0's charges and bond orders, in the DFT code (32 atoms): 247 s on 16 vCPUs (AMD EPYC).", "PBE0-D3(BJ) relaxations and vibrations, in the DFT code (21 atoms): 555 s on 8 vCPUs (AMD EPYC).", "single points in four functionals, with PBE0's charges and bond orders, in the DFT code (21 atoms): 391 s on 8 vCPUs (AMD EPYC).", "PBE0-D3(BJ) relaxations and vibrations, in the DFT code (11 atoms): 35 s on 4 vCPUs (AMD EPYC).", "single points in four functionals, with PBE0's charges and bond orders, in the DFT code (11 atoms): 49 s on 4 vCPUs (AMD EPYC).", "CCSD(T) in a triple-zeta basis, and MP2 in a quadruple-zeta one, in the DFT code, 2 runs (21 to 32 atoms): 114 to 139 s each on one H200.", "CCSD(T) in a triple-zeta basis, and MP2 in a quadruple-zeta one, in the DFT code (11 atoms): 95 s on 8 vCPUs (AMD EPYC).", "PBE0-D3(BJ) single points of the two unrelaxed fragments, in the DFT code (21 atoms): 37 s on 8 vCPUs (AMD EPYC)."]}